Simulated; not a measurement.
{"formula": "TaNb6Ga", "space_group": "Pm-3", "property": "Bader charges", "method": {"name": "r²SCAN, with Bader's analysis of the density", "program": "our DFT code", "known_error": "In our tests on over 100 crystals, our DFT code's and VASP's mean charges of an element differed by 0.01 e in the median, and by about 0.3 e at most, in perchlorates, where our DFT code's match a calculation with all the electrons."}, "notes": ["A Bader charge is not an oxidation state: in a salt it's usually smaller, and in an alloy it also counts how the atoms share the space.", "Our own script averages the atoms' charges, and gives any maximum of the density on a bond between two like atoms of a non-metal or metalloid to those atoms.", "Electrons between the atoms, as in an electride, count as an atom's unless the density has a maximum there.", "The values leave out spin–orbit coupling."], "values": {"mean_charges_e": {"Ta": -0.41, "Nb": 0.24, "Ga": -1.01}, "mean_basin_volumes_Å3": {"Ta": 19.7, "Nb": 17.3, "Ga": 18.9}}, "structure": {"cell": {"a": 5.222}, "sites": [["Ta", "1a", 0, 0, 0], ["Nb", "6f", 0.247, 0, 0.5], ["Ga", "1b", 0.5, 0.5, 0.5]], "relaxed_in": "r²SCAN", "starting_structure": "a calculated one from the Alexandria database"}, "ground_state": {"method": "r²SCAN", "program": "our DFT code", "energy_above_hull_meV_per_atom": 0, "magnetic_order": "none"}, "run_times": {"this_property": ["Our DFT code, r²SCAN single point with Bader charges (8 atoms, 686 k-points): 47 s on 4 vCPUs (AMD EPYC)."]}}